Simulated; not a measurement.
{"formula": "C4H10CdN6OS2", "space_group": "P2/c", "property": "effective masses", "method": {"name": "r²SCAN+rVV10 without spin–orbit coupling or phonons, as the bare bands' conductivity masses, averaged over each edge's carriers at 300 K", "program": "The DFT code and BoltzTraP2 26.3.1", "known_error": "We have no test on crystals of molecules or on bands as narrow as its electrons', whose masses depend strongly on the functional, and whose real carriers often hop as small polarons."}, "notes": ["A carrier's mass is the harmonic mean over directions.", "The distance to the next band is the least at one k-point, among the states within 0.1 eV of the edge.", "Values are capped at 50 mₑ. A heavier mass is only rough, and the interpolation's noise can make it far too light.", "Coordinates of k are in the reciprocal axes of the conventional cell.", "The remaining notes are on the crystal's structure and ground state.", "In a crystal of molecules, the gap in r²SCAN+rVV10 was typically 35 to 45% narrower than by G₀W₀ in our tests."], "structure": {"cell": {"a": 10.621, "b": 3.855, "c": 15.643, "beta": 123.03}, "sites": [["Cd", "2e", 0, 0.069, 0.25], ["C", "4g", 0.218, 0.2139, 1.001], ["C", "4g", 0.2297, 0.2258, 0.2957], ["O", "2f", 0.5, 0.7413, 0.25], ["N", "4g", 0.2336, 0.0665, 0.0824], ["N", "4g", 0.339, 0.2758, 0.9984], ["N", "4g", 0.3481, 0.3204, 0.3189], ["H", "4g", 0.1405, 0.002, 0.0819], ["H", "4g", 0.3353, -0.0219, 0.1419], ["H", "4g", 0.3271, 0.3989, 0.9374], ["H", "4g", 0.4442, 0.2435, 0.0616], ["H", "4g", 0.4513, 0.4111, 0.7735], ["S", "4g", 0.0411, 0.3338, 0.9003]], "relaxed_in": "r²SCAN+rVV10", "starting_structure": "a measured one from the Crystallography Open Database"}, "values": {"electron_mass_mₑ": 6.0, "electron_masses_by_direction_mₑ": {"along b": 4.0, "at 13° from [101]": 4.9, "at 12° from [10−1]": 25}, "electron_density_of_states_mass_mₑ": 6.2, "effective_density_of_conduction_states_at_300_K_per_cm3": 3.9e+20, "conduction_bottom_at": "zone-boundary point k = (0, 0.5, 0)", "distance_to_the_next_conduction_band_eV": 0.0, "hole_mass_mₑ": 2.4, "hole_masses_by_direction_mₑ": {"along b": 0.84, "at 2° from c": 18, "at 2° from the normal to the bc plane": "over 50"}, "hole_density_of_states_mass_mₑ": 5.5, "effective_density_of_valence_states_at_300_K_per_cm3": 3.2e+20, "valence_top_at": "zone-boundary point k = (0.5, 0, 0)", "distance_to_the_next_valence_band_eV": 0.0}, "ground_state": {"method": "r²SCAN+rVV10", "program": "dft", "energy_above_hull_meV_per_atom": 152, "magnetic_order": "none"}, "notes_on_the_results": {"notes": ["Holes, whose edge lies at the zone-boundary point k = (0.5, 0, 0): 0.84 mₑ along b, 18.0 at 2° from c and 160 at 2° from the normal to the bc plane, with a harmonic mean of 2.40. Their density-of-states mass, with all bands and valleys, is 5.49 mₑ. At the edge's own wavevector, the next band lies 0.05 eV lower. Among the states within 0.1 eV of the edge, that vertical distance falls to zero.", "The remaining notes are on the crystal's structure and ground state.", "Its volume ends 6% smaller than in the measured structure from which it began. The calculation leaves out thermal and zero-point expansion."]}, "run_times": {"this_property": ["r²SCAN+rVV10 single point with band energies, 6 runs (48 atoms, 20 k-points): from 8 s (bands at 1 k-point) to 45 s (bands at 320 k-points) on 16 vCPUs (AMD EPYC), summing to 2.7 min.", "BoltzTraP2, band interpolation and Boltzmann transport (48 atoms, 11 bands, 481 irreducible k-points): 7 s on 4 vCPUs (AMD EPYC).", "Together these used 43 vCPU-minutes."]}}